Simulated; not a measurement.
{"formula": "Na3HPo", "space_group": "Pm-3m", "property": "refractive index and optical absorption", "method": {"name": "r²SCAN with spin–orbit coupling, by independent particles, with the shift that would give HSE06's gap without the coupling, and without excitons, local fields or phonons", "program": "dft", "known_error": "In our tests it missed 15 measured gaps of compounds of Tl, Pb or Bi by 0.4 eV on average, mostly too low, and eight refractive indices were 4% too high."}, "notes": ["Each transition is smeared by 0.1 eV, which limits how well an onset is placed.", "The remaining notes are on the crystal's structure and ground state.", "Nearly all the compounds of Po from which the hull is built are copies of like elements' compounds, so a missing competing phase is likelier than usual.", "Without spin–orbit coupling, the gap in r²SCAN of a compound of Pb, Bi or Po can be far wider than the real one, as it is in PbTe and Bi₂Te₃.", "With spin–orbit coupling a gap in r²SCAN is usually too narrow, so it needn't be nearer the real one than the gap without."], "caution": "Some of these results are doubtful; see the notes after them.", "structure": {"cell": {"a": 4.81}, "sites": [["Na", "3c", 0, 0.5, 0.5], ["H", "1b", 0.5, 0.5, 0.5], ["Po", "1a", 0, 0, 0]], "relaxed_in": "r²SCAN", "starting_structure": "a guess, made by putting other elements into another crystal's structure, with its cell estimated from like compounds, by learned potentials and a fit to DFT's volumes"}, "values": {"refractive_index_at_long_wavelengths": 2.28, "electronic_permittivity": 5.2, "refractive_index_at_589_nm": 2.58, "abbe_number": null, "onset_of_direct_absorption_at_1_per_μm_eV": 2.32, "onset_above_band_gap_eV": 0.02, "onset_of_direct_absorption_at_10_per_μm_eV": 2.92, "direct_absorption_at_589_nm_per_μm": 0, "efficiency_of_an_ideal_solar_cell_0.5_μm_thick_by_direct_absorption_percent": 15.4}, "ground_state": {"method": "r²SCAN", "program": "dft", "energy_above_hull_meV_per_atom": 0, "magnetic_order": "none"}, "notes_on_the_results": {"notes": ["Every transition is moved up by 0.10 eV, which without the coupling would make the least direct gap 2.96 eV, as in HSE06. The coupling narrows r²SCAN's least direct gap by 0.63 eV, to 2.22 eV, which the shift makes 2.32 eV. It narrows r²SCAN's band gap by 0.43 eV, and the same change turns the 2.73 eV in HSE06 into 2.30 eV.", "Up to 9 eV, the mean ε₂, smoothed by 0.1 eV, has peaks of 6.6 at 3.6 eV, 8.5 at 5.1 eV and 7.2 at 5.8 eV.", "The index rises by 0.3054 from 656 to 486 nm, for an Abbe number of 5.2, which doesn't count, since the crystal absorbs at or near those wavelengths.", "Sunlight (AM1.5G) offers 8.9 mA/cm² above the band gap of 2.30 eV, of which a film 500 nm thick on a mirror, with no reflection at its front, absorbs 8.4. With only the radiative loss of a perfect absorber with that gap, a film's efficiency would be 15.4%.", "Without the coupling, by the same functional and shift, absorption would reach 1 per μm at 2.96 eV, which is 0.23 eV above its band gap of 2.73 eV; the index at 589 nm would be 2.45; the Abbe number would be 7.2; a film's efficiency would be 4.6%."]}, "run_times": {"this_property": ["r²SCAN single point (5 atoms, 5×5×5 k-mesh): 3 s on 4 vCPUs (Intel Xeon).", "HSE06 single point with band energies (5 atoms, 5×5×5 k-mesh, bands at 4 k-points): 10 s on 16 vCPUs (Intel Xeon).", "r²SCAN+SOC single point with band energies (5 atoms, 5×5×5 k-mesh, with a search for the band edges over many further k-points): 18 s on 16 vCPUs (Intel Xeon).", "r²SCAN+SOC single point with independent-particle optics (5 atoms, 128 k-points, 27,648-point k-mesh for the optics, 44 empty bands): 9.2 min on 16 vCPUs (Intel Xeon).", "r²SCAN single point with independent-particle optics (5 atoms, 128 k-points, 27,648-point k-mesh for the optics, 22 empty bands): 42 s on 16 vCPUs (Intel Xeon).", "r²SCAN single point with independent-particle optics (5 atoms, 128 k-points, 22 empty bands, k·p interpolation between the k-points): 18 s on 4 vCPUs (Intel Xeon).", "Together these used 2.8 vCPU-hours."]}}